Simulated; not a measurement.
{"series": "the reactions of one O vacancy (at O213, a vacancy of O) in a stack of amorphous HfO₂ on amorphous InGaZnO₄, by the reagent", "what_changes": "the reagent", "about": "These values are gathered from the members' own records, and the series may have further members that aren't given here. A pair of members is compared in the methods that have both. The methods disagree on it if two put it in opposite orders, each by more than any stated margin, and it's otherwise too close to tell if one is within that margin. Signs are counted likewise. A percentage is null where the mean size is within the margin. Agreement between methods doesn't show that they're right.", "quantities": [{"quantity": "the barrier from the start, in eV", "methods_and_checks": [{"for": ["H that leaves", "a proton that strips its H"], "about": "Plane-wave PAW DFT, with waves that fade out about a cutoff of 510 eV and end at 561, the one k-point (¼, ¼, ¼) and 0.01 eV of Gaussian smearing. A learned potential proposed each route, and r²SCAN and HSE06 each relaxed its ends and its elastic band, unless a member's note says otherwise. The other hybrids are single points on HSE06's path, and the other functionals on r²SCAN's. Each member has its own lowest route, so the partner atoms can differ, as well as what the series changes. A route has a start and an end. Each is this route's own local minimum, with the reactants or the products side by side, and their lowest form can lie well under it. Against 10 measured activation energies of H₂'s reaction with dangling bonds and of the H's loss, with zero-point terms, HSE06 was 0.35 eV off on average (16% of their size). That missed our marks, but beat predicting no change between like cases. The others' mean misses were: HISS 0.36 eV (17%), r²SCAN 0.39 eV (18%). At the Si and Ge of a channel, its barriers counted from H₂ in the gas were on average 0.33 eV too low (21%), and its energies to free an H atom 0.48 eV too high (18%). Some of the measured barriers count from H₂ dissolved in the oxide, which could move that first error by 0.1 eV (6%) either way. Those are all in Si, SiGe, SiC or SiO₂, and no other material's, passivant's or step's energy was checked."}, {"for": ["H₂"], "about": "Plane-wave PAW DFT, with waves that fade out about a cutoff of 510 eV and end at 561, the one k-point (¼, ¼, ¼) and 0.01 eV of Gaussian smearing. A learned potential proposed each route, and r²SCAN and HSE06 each relaxed its ends and its elastic band, unless a member's note says otherwise. The other hybrids are single points on HSE06's path, and the other functionals on r²SCAN's. Each member has its own lowest route, so the partner atoms can differ, as well as what the series changes. A route has a start and an end. Each is this route's own local minimum, with the reactants or the products side by side, and their lowest form can lie well under it. A site alone was relaxed once from the clean stack's structure, with no search for lower forms. Against 10 measured activation energies of H₂'s reaction with dangling bonds and of the H's loss, with zero-point terms, HSE06 was 0.35 eV off on average (16% of their size). That missed our marks, but beat predicting no change between like cases. The others' mean misses were: HISS 0.36 eV (17%), r²SCAN 0.39 eV (18%). At the Si and Ge of a channel, its barriers counted from H₂ in the gas were on average 0.33 eV too low (21%), and its energies to free an H atom 0.48 eV too high (18%). Some of the measured barriers count from H₂ dissolved in the oxide, which could move that first error by 0.1 eV (6%) either way. Those are all in Si, SiGe, SiC or SiO₂, and no other material's, passivant's or step's energy was checked."}], "members": [{"member": "H that leaves", "note": "The step is H in the O vacancy → the vacancy + H on a nearby anion, in a cell of charge +1. In HSE06 and r²SCAN an atom over 5 Å away moves by over 0.4 Å between the ends, so the energies may include a change in the stack itself. In r²SCAN another route's end, with the products placed otherwise, lies 1.11 eV under this one's, so the barrier from there is that much higher. The two paths differ in whether In21–O227 and Ga2–O91 change, so some of the functionals' spread may come from that.", "HSE06": 0.63, "HISS": 0.78, "r²SCAN": 0.63}, {"member": "H₂", "note": "The step is the O vacancy + H₂ → 2 H on its cations. In HSE06 and r²SCAN the program warned that an end may lie above its minimum, which would make the barrier from it too low.", "HSE06": 0.96, "HISS": 0.94, "r²SCAN": 0.95, "r²SCAN+rVV10": 0.95, "RPBE": 1.06}, {"member": "a proton that strips its H", "note": "The step is H in the O vacancy + H on a nearby anion → the vacancy + H₂, in a cell of charge +2. The two paths differ in whether Hf172–O242 changes, so some of the functionals' spread may come from that.", "HSE06": 2.21, "HISS": 2.35, "r²SCAN": 2.11}], "agreement": {"margin": 0.05, "all methods": {"on_each_member's_sign": {"agree": 3, "disagree": 0}, "on_each_pair's_order": {"agree": 3, "disagree": 0}}, "HISS against HSE06": {"on_each_member's_sign": {"agree": 3, "disagree": 0}, "on_each_pair's_order": {"agree": 3, "disagree": 0}, "mean_difference": 0.09, "mean_absolute_difference_as_percent_of_the_mean_size": 8.2, "mean_absolute_difference_in_changes_between_members_as_percent_of_their_mean_size": 10.8}, "r²SCAN against HSE06": {"on_each_member's_sign": {"agree": 3, "disagree": 0}, "on_each_pair's_order": {"agree": 3, "disagree": 0}, "mean_difference": -0.0367, "mean_absolute_difference_as_percent_of_the_mean_size": 2.9, "mean_absolute_difference_in_changes_between_members_as_percent_of_their_mean_size": 6.3}}}, {"quantity": "the reverse barrier, in eV", "methods_and_checks": [{"for": ["H that leaves", "a proton that strips its H"], "about": "Plane-wave PAW DFT, with waves that fade out about a cutoff of 510 eV and end at 561, the one k-point (¼, ¼, ¼) and 0.01 eV of Gaussian smearing. A learned potential proposed each route, and r²SCAN and HSE06 each relaxed its ends and its elastic band, unless a member's note says otherwise. The other hybrids are single points on HSE06's path, and the other functionals on r²SCAN's. Each member has its own lowest route, so the partner atoms can differ, as well as what the series changes. A route has a start and an end. Each is this route's own local minimum, with the reactants or the products side by side, and their lowest form can lie well under it. Against 10 measured activation energies of H₂'s reaction with dangling bonds and of the H's loss, with zero-point terms, HSE06 was 0.35 eV off on average (16% of their size). That missed our marks, but beat predicting no change between like cases. The others' mean misses were: HISS 0.36 eV (17%), r²SCAN 0.39 eV (18%). At the Si and Ge of a channel, its barriers counted from H₂ in the gas were on average 0.33 eV too low (21%), and its energies to free an H atom 0.48 eV too high (18%). Some of the measured barriers count from H₂ dissolved in the oxide, which could move that first error by 0.1 eV (6%) either way. Those are all in Si, SiGe, SiC or SiO₂, and no other material's, passivant's or step's energy was checked."}, {"for": ["H₂"], "about": "Plane-wave PAW DFT, with waves that fade out about a cutoff of 510 eV and end at 561, the one k-point (¼, ¼, ¼) and 0.01 eV of Gaussian smearing. A learned potential proposed each route, and r²SCAN and HSE06 each relaxed its ends and its elastic band, unless a member's note says otherwise. The other hybrids are single points on HSE06's path, and the other functionals on r²SCAN's. Each member has its own lowest route, so the partner atoms can differ, as well as what the series changes. A route has a start and an end. Each is this route's own local minimum, with the reactants or the products side by side, and their lowest form can lie well under it. A site alone was relaxed once from the clean stack's structure, with no search for lower forms. Against 10 measured activation energies of H₂'s reaction with dangling bonds and of the H's loss, with zero-point terms, HSE06 was 0.35 eV off on average (16% of their size). That missed our marks, but beat predicting no change between like cases. The others' mean misses were: HISS 0.36 eV (17%), r²SCAN 0.39 eV (18%). At the Si and Ge of a channel, its barriers counted from H₂ in the gas were on average 0.33 eV too low (21%), and its energies to free an H atom 0.48 eV too high (18%). Some of the measured barriers count from H₂ dissolved in the oxide, which could move that first error by 0.1 eV (6%) either way. Those are all in Si, SiGe, SiC or SiO₂, and no other material's, passivant's or step's energy was checked."}], "members": [{"member": "H that leaves", "note": "The step is H in the O vacancy → the vacancy + H on a nearby anion, in a cell of charge +1. In HSE06 and r²SCAN an atom over 5 Å away moves by over 0.4 Å between the ends, so the energies may include a change in the stack itself. In r²SCAN another route's end, with the products placed otherwise, lies 1.11 eV under this one's, so the barrier from there is that much higher. The two paths differ in whether In21–O227 and Ga2–O91 change, so some of the functionals' spread may come from that.", "HSE06": 0.96, "HISS": 1.04, "r²SCAN": 0.83}, {"member": "H₂", "note": "The step is the O vacancy + H₂ → 2 H on its cations. In HSE06 and r²SCAN the program warned that an end may lie above its minimum, which would make the barrier from it too low.", "HSE06": 0.55, "HISS": 0.69, "r²SCAN": 0.52, "r²SCAN+rVV10": 0.51, "RPBE": 0.37}, {"member": "a proton that strips its H", "note": "The step is H in the O vacancy + H on a nearby anion → the vacancy + H₂, in a cell of charge +2. The two paths differ in whether Hf172–O242 changes, so some of the functionals' spread may come from that.", "HSE06": 0.6, "HISS": 0.73, "r²SCAN": 0.55}], "agreement": {"margin": 0.05, "all methods": {"on_each_member's_sign": {"agree": 3, "disagree": 0}, "on_each_pair's_order": {"agree": 2, "disagree": 0, "too_close_to_tell": 1}}, "HISS against HSE06": {"on_each_member's_sign": {"agree": 3, "disagree": 0}, "on_each_pair's_order": {"agree": 2, "disagree": 0, "too_close_to_tell": 1}, "mean_difference": 0.117, "mean_absolute_difference_as_percent_of_the_mean_size": 16.6, "mean_absolute_difference_in_changes_between_members_as_percent_of_their_mean_size": 14.6}, "r²SCAN against HSE06": {"on_each_member's_sign": {"agree": 3, "disagree": 0}, "on_each_pair's_order": {"agree": 2, "disagree": 0, "too_close_to_tell": 1}, "mean_difference": -0.07, "mean_absolute_difference_as_percent_of_the_mean_size": 10.0, "mean_absolute_difference_in_changes_between_members_as_percent_of_their_mean_size": 24.4}}}, {"quantity": "the reaction energy, in eV", "methods_and_checks": [{"for": ["H that leaves", "a proton that strips its H"], "about": "Plane-wave PAW DFT, with waves that fade out about a cutoff of 510 eV and end at 561, the one k-point (¼, ¼, ¼) and 0.01 eV of Gaussian smearing. A learned potential proposed each route, and r²SCAN and HSE06 each relaxed its ends and its elastic band, unless a member's note says otherwise. The other hybrids are single points on HSE06's path, and the other functionals on r²SCAN's. Each member has its own lowest route, so the partner atoms can differ, as well as what the series changes. A route has a start and an end. Each is this route's own local minimum, with the reactants or the products side by side, and their lowest form can lie well under it. Against 10 measured activation energies of H₂'s reaction with dangling bonds and of the H's loss, with zero-point terms, HSE06 was 0.35 eV off on average (16% of their size). That missed our marks, but beat predicting no change between like cases. The others' mean misses were: HISS 0.36 eV (17%), r²SCAN 0.39 eV (18%). At the Si and Ge of a channel, its barriers counted from H₂ in the gas were on average 0.33 eV too low (21%), and its energies to free an H atom 0.48 eV too high (18%). Some of the measured barriers count from H₂ dissolved in the oxide, which could move that first error by 0.1 eV (6%) either way. Those are all in Si, SiGe, SiC or SiO₂, and no other material's, passivant's or step's energy was checked."}, {"for": ["H₂"], "about": "Plane-wave PAW DFT, with waves that fade out about a cutoff of 510 eV and end at 561, the one k-point (¼, ¼, ¼) and 0.01 eV of Gaussian smearing. A learned potential proposed each route, and r²SCAN and HSE06 each relaxed its ends and its elastic band, unless a member's note says otherwise. The other hybrids are single points on HSE06's path, and the other functionals on r²SCAN's. Each member has its own lowest route, so the partner atoms can differ, as well as what the series changes. A route has a start and an end. Each is this route's own local minimum, with the reactants or the products side by side, and their lowest form can lie well under it. A site alone was relaxed once from the clean stack's structure, with no search for lower forms. Against 10 measured activation energies of H₂'s reaction with dangling bonds and of the H's loss, with zero-point terms, HSE06 was 0.35 eV off on average (16% of their size). That missed our marks, but beat predicting no change between like cases. The others' mean misses were: HISS 0.36 eV (17%), r²SCAN 0.39 eV (18%). At the Si and Ge of a channel, its barriers counted from H₂ in the gas were on average 0.33 eV too low (21%), and its energies to free an H atom 0.48 eV too high (18%). Some of the measured barriers count from H₂ dissolved in the oxide, which could move that first error by 0.1 eV (6%) either way. Those are all in Si, SiGe, SiC or SiO₂, and no other material's, passivant's or step's energy was checked."}], "members": [{"member": "H that leaves", "note": "The step is H in the O vacancy → the vacancy + H on a nearby anion, in a cell of charge +1. In HSE06 and r²SCAN an atom over 5 Å away moves by over 0.4 Å between the ends, so the energies may include a change in the stack itself. In r²SCAN another route's end, with the products placed otherwise, lies 1.11 eV under this one's, so the barrier from there is that much higher. The two paths differ in whether In21–O227 and Ga2–O91 change, so some of the functionals' spread may come from that.", "HSE06": -0.33, "HISS": -0.26, "r²SCAN": -0.2}, {"member": "H₂", "note": "The step is the O vacancy + H₂ → 2 H on its cations. In HSE06 and r²SCAN the program warned that an end may lie above its minimum, which would make the barrier from it too low.", "HSE06": 0.42, "HISS": 0.25, "r²SCAN": 0.43, "r²SCAN+rVV10": 0.43, "RPBE": 0.69}, {"member": "a proton that strips its H", "note": "The step is H in the O vacancy + H on a nearby anion → the vacancy + H₂, in a cell of charge +2. The two paths differ in whether Hf172–O242 changes, so some of the functionals' spread may come from that.", "HSE06": 1.61, "HISS": 1.63, "r²SCAN": 1.56}], "agreement": {"margin": 0.05, "all methods": {"on_each_member's_sign": {"agree": 3, "disagree": 0}, "on_each_pair's_order": {"agree": 3, "disagree": 0}}, "HISS against HSE06": {"on_each_member's_sign": {"agree": 3, "disagree": 0}, "on_each_pair's_order": {"agree": 3, "disagree": 0}, "mean_difference": -0.0267, "mean_absolute_difference_as_percent_of_the_mean_size": 11.0, "mean_absolute_difference_in_changes_between_members_as_percent_of_their_mean_size": 12.4}, "r²SCAN against HSE06": {"on_each_member's_sign": {"agree": 3, "disagree": 0}, "on_each_pair's_order": {"agree": 3, "disagree": 0}, "mean_difference": 0.03, "mean_absolute_difference_as_percent_of_the_mean_size": 8.1, "mean_absolute_difference_in_changes_between_members_as_percent_of_their_mean_size": 9.3}}}]}